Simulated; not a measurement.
{"formula": "Yb2(CN2)3", "space_group": "R-3c", "property": "electric field gradients and quadrupole couplings", "method": {"name": "r²SCAN", "program": "dft", "known_error": "In our tests on 74 crystals, none a known magnet or with a U, 83 quadrupole couplings lay typically 10% from the measured ones, but small ones can be far off, and in four salts with nearly degenerate d orbitals Fe's Mössbauer splittings were mostly 1.6 to 3 times too large."}, "notes": ["The gradients are for atoms at rest. Vzz is the tensor's principal value of largest size. A coupling is the size of eQVzz/h, for the isotope's tabulated quadrupole moment Q (Stone, IAEA, INDC(NDS)-0833, 2021).", "Spin–orbit coupling is left out, which can move the gradients at and beside Yb. In our tests it moved some heavy elements' by next to nothing, and Bi's in Bi₂Se₃ by over half.", "The remaining notes are on the crystal's structure and ground state.", "r²SCAN binds trivalent Yb too weakly, by about 0.6 eV for each Yb atom beyond its usual error, and divalent YbCl₂ by 0.4, in our tests against measurement. It also puts Yb's filled 4f levels too high, which narrows the gap of a compound of divalent Yb or closes it.", "Beside the open 4f shell of trivalent Ce, Eu or Yb, the gap in r²SCAN usually opens at the 4f levels, and was 4 to 8 times too narrow in our tests on five oxides.", "r²SCAN can choose the wrong magnetic order, or give one to a crystal that really has none."], "caution": "The crystal's structure or ground state is in some doubt; see the notes after the results.", "values": {"sites": {"Yb": {"Vzz_1e21_V_per_m2": null}, "C": {"Vzz_1e21_V_per_m2": -4.17, "asymmetry": 0.14}, "N": {"Vzz_1e21_V_per_m2": 1.32, "asymmetry": 0.62, "Vzz_axis": "towards a neighbouring C", "isotope": "14N", "quadrupole_coupling_size_MHz": 0.651, "highest_NQR_line_MHz": 0.589}}}, "structure": {"cell": {"a": 6.293, "c": 29.728}, "sites": [["Yb", "12c", 0, 0, 0.1641], ["C", "18e", 0.2968, 0, 0.25], ["N", "36f", 0.0049, 0.4076, 0.9557]], "relaxed_in": "r²SCAN", "starting_structure": "a calculated one from the Materials Project"}, "ground_state": {"method": "r²SCAN", "program": "dft", "energy_above_hull_meV_per_atom": 0, "magnetic_order": "ferromagnetic", "kind_of_order_is_decided_in_this_method": false}, "notes_on_the_results": {"notes": ["In 10²¹ V/m², Vzz comes out as −3.52 (asymmetry 0.67) at Yb. That isn't given as a value, since the f shell may be partly filled, and this calculation can't be relied on for which of its orbitals are filled.", "By Löwdin's projections, N's p orbital along the axis of Vzz holds 1.33 electrons, and the two across it 1.40 each on average. These counts move charge from anions to cations, so they compare only between sites with like neighbours, and to about 0.03 electron. In our tests an imbalance of under 0.2 electron followed the gradient poorly.", "The gradients are those of the magnetic state, whose order, uneven filling of the orbitals or slight distortion can give a site a gradient or an asymmetry that the structure's symmetry forbids. Where it makes a site's atoms differ, the largest is given. Vzz runs from +1.27 to +1.32 at N and from −3.52 to −3.39 at Yb. An NQR line leaves out the hyperfine field of that order, which would split it.", "The remaining notes are on the crystal's structure and ground state.", "Learned potentials relaxed some other structures of this formula and put them higher, and DFT didn't calculate them, so one may still be lower.", "A distortion to a lower symmetry strains the crystal by up to 0.2% and shifts atoms by up to 0.02 Å, which is averaged out in the structure that is given."]}, "run_times": {"this_property": ["r²SCAN single point with electric field gradients (22 atoms, 108 k-points, spin-polarised): 8.4 min on 16 vCPUs (AMD EPYC).", "r²SCAN single point (22 atoms, 108 k-points, spin-polarised): 5.5 min on 16 vCPUs (AMD EPYC).", "Together these used 3.7 vCPU-hours."]}}